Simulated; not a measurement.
{"formula": "BaYCuTe3", "space_group": "Cmcm", "property": "band gap's change with temperature", "method": {"name": "the non-adiabatic theory of Allen, Heine and Cardona, with r²SCAN's electrons and harmonic phonons from displaced atoms in a supercell, and a learned potential's thermal expansion", "program": "VASP 6.6.1, with our DFT code for the Born charges, the electronic permittivity and the expansion's effect on the gap; UPET 0.3.1 for the learned potentials; phonopy 4.13.0 to test the phonons; and our own scripts for the force constants, the longest polar waves, Fröhlich's estimate and the expansion", "known_error": "In our tests on tetrahedral group IV, III–V and II–VI semiconductors, 12 slopes near 300 K were typically 12% off measurement, mostly too gentle, and 15 zero-point shifts 40% off (most against the values in Miglio et al., arXiv:2011.12765), mostly too large in size, but other crystals may err far more: in LiH the method missed nearly all of the gap's measured fall from 0 to 300 K."}, "notes": ["Each shift, and each change of the cell, is from the static crystal, whose atoms are at rest. A band edge's shift is positive upward in energy. The edges' wave vectors are the ground state's, and a real or warm crystal may order its valleys otherwise. Excitons, spin–orbit coupling and the phonons' anharmonicity are left out.", "The thermal expansion is by the quasi-harmonic approximation to first order, in the learned potential PET-OMAD, on a structure that the potential relaxed and DFT didn't. Its strains are put on the cell that is given, and DFT gives their effect on the gap.", "Such potentials' expansions are typically 10 to 20% off measurement, and sometimes far more, and they often err on which axis expands more.", "The phonons were calculated in one supercell, of 72 atoms and with one wave vector for its electrons, and interpolated to a mesh of 16×16×8, with a correction for longer polar waves.", "A broadening of the levels by 20 meV leaves the polar phonons' part of the slope unsure by about 20%, and usually too steep.", "With Te, spin–orbit coupling can change an edge and its shift.", "The vibrations are calculated without rVV10, in the cell that was relaxed with it.", "The real gap of some compounds of Cu widens with warming. If this is such a crystal, even the slope's sign may be wrong. After our tests, and with our DFT code, this method gave PbTe +0.03 meV/K in all and −0.08 at a fixed lattice, against a measured +0.3 to +0.5 (quoted in arXiv:1809.02643).", "Fröhlich's binding, αħω, is what the field of the polar phonons alone would give a carrier at its band edge, and is only for comparison. Its mass is the square of the mean of √m over directions and over the edge's bands, a polar phonon's energy from the edge.", "A band edge's k is in the reciprocal vectors of the cell that is given.", "The gap at 300 K is the ground state's gap without spin–orbit coupling plus the shift, so it has that gap's error.", "The remaining notes are on the crystal's structure and ground state.", "r²SCAN+rVV10 puts Cu's and Ag's filled d levels too high, so such a compound's gap is typically 0.6 to 1.1 eV too narrow, and can close.", "With spin–orbit coupling a gap in r²SCAN+rVV10 is usually too narrow, so it needn't be nearer the real one than the gap without."], "structure": {"cell": {"a": 4.41, "b": 14.79, "c": 11.355}, "sites": [["Ba", "4c", 0, 0.2507, 0.25], ["Y", "4a", 0, 0, 0], ["Cu", "4c", 0, 0.5334, 0.25], ["Te", "4c", 0, 0.9306, 0.25], ["Te", "8f", 0, 0.3625, 0.5613]], "relaxed_in": "r²SCAN+rVV10", "starting_structure": "a measured one from the Crystallography Open Database"}, "values": {"slope_at_300_K_meV_per_K": 0.01, "zero_point_shift_meV": -33, "shift_at_300_K_meV": -25, "change_from_0_to_300_K_meV": 8, "band_gap_at_300_K_in_r²SCAN+rVV10_eV": 0.73, "by_vibrations_at_a_fixed_lattice": {"slope_at_300_K_meV_per_K": -0.14, "zero_point_shift_meV": -44, "shift_at_300_K_meV": -72}, "by_thermal_expansion": {"slope_at_300_K_meV_per_K": 0.14, "zero_point_shift_meV": 11, "shift_at_300_K_meV": 47}, "valence_edge_at_a_fixed_lattice": {"at": "Γ", "slope_at_300_K_meV_per_K": 0.04, "zero_point_shift_meV": 20, "shift_at_300_K_meV": 27}, "conduction_edge_at_a_fixed_lattice": {"at": "the zone-boundary point k = (0, 1, 0)", "slope_at_300_K_meV_per_K": -0.09, "zero_point_shift_meV": -24, "shift_at_300_K_meV": -45}, "frohlich_coupling": {"hole": 1.1, "electron": 1.2}, "frohlich_binding_meV": {"hole": 19, "electron": 22}, "frohlich_mass_m_e": {"hole": 0.42, "electron": 0.55}, "mean_electronic_permittivity": 8.1, "mean_static_permittivity": 15.4, "mean_polar_phonon_meV": 18, "mean_phonon_meV": 13, "rms_displacement_along_one_axis_pm": {"Cu": {"0 K": 5.6, "300 K": 14.1}, "Y": {"0 K": 4.3, "300 K": 10.5}, "Te": {"0 K": 4.0, "300 K": 10.4}, "Ba": {"0 K": 4.3, "300 K": 12.2}}, "volume_change_in_a_learned_potential_percent": {"0 K": 0.4, "300 K": 1.71}, "axes_change_at_300_K_in_a_learned_potential_percent": {"a": 0.75, "b": 0.31, "c": 0.65}}, "ground_state": {"method": "r²SCAN+rVV10", "program": "our DFT code", "energy_above_hull_meV_per_atom": 0, "band_gap_eV": 0.75, "band_gap_with_spin_orbit_eV": 0.56, "magnetic_order": "none"}, "notes_on_the_results": {"notes": ["A second learned potential, PET-MAD, gives its own expansion, likewise of a structure that it relaxed, which moves the gap by +8 meV at 0 K and +33 meV at 300 K, with a slope of +0.100 meV/K.", "Halving that mesh moves the shifts at 0 and 300 K by 14 and 10 meV, and the slope by 0.02 meV/K.", "In VASP's runs for the vibrations, the gap between the wave vectors of the ground state's edges is 0.78 eV before any shift."]}, "run_times": {"this_property": ["Our DFT code, r²SCAN single point (12 atoms, 80 k-points): 20 s on 4 vCPUs (AMD EPYC).", "Our DFT code, r²SCAN DFPT permittivity and Born charges with their ground state (12 atoms, 80 k-points, 605-point k-mesh for the density and further k-points of its own for the field's response): 2.6 min on 16 vCPUs (AMD EPYC).", "The learned potential PET-OMAD, relaxation, and quasi-harmonic phonons in supercells (12-atom unit cell): 1.7 min on 4 vCPUs (AMD EPYC).", "Our DFT code, r²SCAN+rVV10 single point, 7 runs (12 atoms, 120 k-points): 23 to 25 s each on 4 vCPUs (AMD EPYC), summing to 2.8 min.", "Our DFT code, r²SCAN+rVV10 single point with band energies, 7 runs (12 atoms, bands at 54 k-points): from 8 s (80 k-points) to 12 s (81 k-points) on 16 vCPUs (AMD EPYC), summing to 70 s.", "The learned potential PET-MAD, relaxation, and quasi-harmonic phonons in supercells (12-atom unit cell): 2.0 min on 4 vCPUs (AMD EPYC)."]}}